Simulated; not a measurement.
{"formula": "InSbS3", "space_group": "Pnma", "property": "barrier to an ion's migration", "of": {"ion": "In", "charge": 3, "mechanism": "vacancy", "path": "the easiest"}, "method": {"name": "HSE06 in a supercell, on paths from nudged elastic bands in the learned potential PET-MAD", "program": "The DFT code, with UPET 0.3.1 and ASE 3.30 for the paths", "known_error": "In our tests on 21 barriers of charged defects in insulators, nearly all of them vacancies, HSE06 missed the measured one by 0.16 eV on average and was too low in 17, where r²SCAN missed by 0.13 eV; none of those had a charge of over 2, for which supercells err more."}, "notes": ["The barrier is the least energy, above the lowest form of one isolated vacancy, at which the hops that were found join into an endless path. The energy to make the vacancy, its binding to other defects, and zero-point motion are left out.", "The potential's own values and the size corrections come from structures that the learned potential PET-MAD relaxed and DFT didn't. The potential was trained on r²SCAN, and has no notion of charge.", "Each energy has its own size correction, for the strain between the defect and its periodic copies, which the potential finds in a cell of 320 atoms. By a sum over point charges, the charge's interaction with its copies makes the barrier too high by about 0.9 eV divided by the static permittivity, which wasn't calculated.", "HSE06 samples the supercell's whole zone with one special k-point.", "Fixed settings of the search for hops, unless a run says otherwise: BFGS relaxes the defect's forms to 0.015 eV/Å or for 150 steps, whichever comes first. A band starts with 5 to 9 images between its ends, and has springs of 1 eV/Å² and the improved tangent. FIRE moves it to 0.3 eV/Å or for 25 steps, and then, with its top image climbing and looser limits for the others, to 0.04 eV/Å or for 80 steps. A band that passes a resting place is split there. A top image that hasn't settled is then moved on its own, by BFGS. A hop is given up if its ends relax to other places, if over 0.12 eV/Å is left on its top image, or if an atom jumps over 2.2 Å between images. In a larger cell BFGS relaxes each form and saddle to 0.01 eV/Å or for 110 steps, with a saddle kept from moving along its band. Any band still running 120 minutes into the search is stopped, and so is any relaxation at 180 minutes.", "Fixed settings of DFT's correction of a hop: it takes up to 10 quasi-Newton steps, which start from the potential's force constants and move no atom over 0.2 Å. They end once the next is predicted to change the energy by under 0.02 eV, or 0.06 after the last that is allowed, and that change is added. A saddle whose first forces reach 0.15 eV/Å (rms) is also tested by a step off it, if any step is left. HSE06 takes its own such steps after the semilocal functional's, from that one's geometry and force constants wherever it has settled the cell.", "The values leave out spin–orbit coupling.", "The remaining notes are on the crystal's structure and ground state.", "The gap in r²SCAN+rVV10 is typically 20 to 30% too narrow, by our tests."], "caution": "Some of these results are doubtful; see the notes after them.", "values": {"barrier_eV": 1.23, "path_crosses_the_crystal": "along b", "hops_calculated_in_DFT": [{"between": "two In sites", "length_Å": 3.82, "direction": "along b", "saddle_above_the_lowest_form_eV": 1.23}], "neighbours_of_the_moving_ion": {"at_the_limiting_saddle": "4 S at 2.38 to 2.74 Å and 1 In at 3.06 Å", "nearest_other_atom_there": "S at 3.51 Å", "nearest_S_there_had_they_not_moved": "1.81 to 2.91 Å", "nearest_S_when_it_is_on_its_lattice_site": "6 at 2.56 to 2.72 Å"}, "size_correction_in_the_barrier_eV": 0.08, "by_the_learned_potential_alone": {"barrier_eV": 1.16, "energies_along_the_limiting_hop_without_size_correction_eV": [0.0, 0.22, 0.73, 1.05, 1.08, 1.09, 0.74, 0.21, 0.0], "limiting_hop_bows_by_Å": 1.0}}, "structure": {"cell": {"a": 9.325, "b": 3.824, "c": 13.277}, "sites": [["In", "4c", 0.1526, 0.25, 0.0438], ["Sb", "4c", 0.0268, 0.25, 0.6505], ["S", "4c", 0.001, 0.25, 0.8833], ["S", "4c", 0.1587, 0.25, 0.484], ["S", "4c", 0.3094, 0.25, 0.2082]], "relaxed_in": "r²SCAN+rVV10", "starting_structure": "a calculated one from the Materials Project"}, "ground_state": {"method": "r²SCAN+rVV10", "program": "dft", "energy_above_hull_meV_per_atom": 0, "magnetic_order": "none"}, "notes_on_the_results": {"notes": ["The supercell has 80 atoms and repeats every 12.1 Å, with the crystal's lattice held. The vacancy is made by removing In³⁺, against a uniform background charge, so no polaron goes with it. A real vacancy may take a lower charge than that. The lattice is r²SCAN+rVV10's, and HSE06's own could give another barrier. Nothing is added to HSE06 for the dispersion forces that the ground state's method has. The potential has no notion of charge, so its own energies may be those of another charge.", "For comparison, r²SCAN+rVV10 by the DFT code puts the limiting saddle 1.20 eV above the same form of the vacancy, with the same correction for the cell's size, where HSE06 has 1.23.", "On the vacancy as r²SCAN+rVV10 had relaxed it, HSE06 found forces of 0.19 eV/Å (rms), and took 1 step, which moved atoms by up to 0.09 Å. On the saddle as r²SCAN+rVV10 had relaxed it, HSE06 found forces of 0.18 eV/Å (rms), and took 1 step, which moved atoms by up to 0.10 Å.", "To the potential this lattice is squeezed, with a mean pressure of 1.0 GPa, which can shift its own values.", "In the supercell the potential has 1.09 eV for the saddle that limits its own easiest path, and on the same structures, with no atom moved, a second potential, PET-OMat, has 1.04 eV.", "The search follows a limited number of forms and hops, and can miss a lower path. Of 2 candidate hops, 1 was followed to a saddle.", "The remaining notes are on the crystal's structure and ground state.", "Learned potentials relaxed some other structures of this formula and put them higher, and DFT didn't calculate them, so one may still be lower."]}, "run_times": {"this_property": ["HSE06 single point, 6 runs: from 23 s (20 atoms, 12 k-points) to 2.4 min (79 atoms, 1 k-point, charged cell) on 16 vCPUs, summing to 9.8 min.", "r²SCAN+rVV10 single point (20 atoms, 12 k-points): 11 s on 4 vCPUs (AMD EPYC).", "r²SCAN+rVV10 single point, 4 runs (79 atoms, 1 k-point, charged cell): 11 to 14 s each on 16 vCPUs (AMD EPYC), summing to 50 s.", "The learned potential PET-MAD, relaxations and nudged elastic bands for a vacancy's hops (79 atoms, at least 1 path, minima and saddles relaxed again with 319 atoms): 4.2 min on 16 vCPUs (AMD EPYC).", "The learned potential PET-MAD, finite-difference Hessian to precondition DFT's steps, 2 runs (79 atoms): 50 to 53 s each on 4 vCPUs (Intel Xeon).", "Together these used 4.1 vCPU-hours."]}}